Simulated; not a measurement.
{"material": "amorphous SiO₂/largely crystalline HfO₂ with an oxide layer of 75% Pm and 25% Sn", "family": "dipole layers between amorphous silica and largely crystalline hafnia", "design": {"dopant": "Sn", "codopant": "Pm", "share": 75}, "added_cations_1e14_per_cm2": {"Pm": 5.44, "Sn": 1.81}, "method": "Learned potentials made this structure. NEP89 quenched the two films, and PET-MAD relaxed them, and then, with every mass set to 25 u, melted the middle of the stack at 5000 K, held it at 3200 K for 4.5 ps, cooled it to 1400 K in 9 ps and then to 100 K, and relaxed it. r²SCAN in our DFT code at 500 eV (PAW, Γ point, dipole correction) then relaxed it for up to 12 steps, towards 0.12 eV/Å. Atoms tagged 0 stayed where the potentials put them, and those tagged 2 moved as one body. The undoped stacks' and crystalline oxides' values were calculated beforehand in our DFT code, with the same PAW files. A threshold shift is the vacuum step of a blank, which is the same stack with a layer of HfO₂, less this stack's. The learned potential is poor for open 4f shells, so it melted La in place of Pm, and only the DFT relaxation tells the two apart. There Pm is trivalent, with its 4f electrons held in the core, so their levels are left out of the gap.", "check_against_measurements": "This method missed its check: for six elements, differences between mean shifts were 0.32 V off, where 0.25 was allowed and predicting no change gives 0.44. That supports a large change's direction, and not its size. The other quantities are unchecked. No measured shift was compared for Pm. No measured shift was compared for Sn.", "limits": "There is no silicon channel, gate metal or fixed charge, and the layer was put at the interface by hand. The potentials have no explicit long-range electrostatics. PET-MAD's energies favour large dipoles more than r²SCAN's do, so it probably exaggerates differences between layers. The slab's free faces can set its gap. The melt's height is fixed by an assumed volume for each oxide, which the added thickness mostly repeats.", "note": "This is one small glass. Its step scatters from glass to glass by 0.6 to 1.2 V, depending on the layer, so only the mean of many is a prediction. A state's shares are as our DFT code divides it among the atoms, and another division would give other shares.", "caution": "Some of these results are doubtful; see the notes after them.", "zero_of_the_shifts": "The blank only adds HfO₂ to HfO₂, which should shift nothing, yet its vacuum step lies 0.26 ± 0.05 V from that of the stack with no layer, for an unknown cause. So the zero of these shifts is unsure by about that much, and those from the blank were mostly more negative than the measured ones.", "threshold_shift_of_all_cells_V": {"mean": -0.425, "standard_error": 0.08, "cells": 123, "mean_from_the_stack_with_no_layer": -0.168}, "r2SCAN": {"vacuum_step_hafnia_less_silica_eV": -0.793, "slab_gap_eV": 3.117, "highest_filled_state_shares": {"O": 0.96, "Si": 0.0, "Hf": 0.04, "Sn": 0.0, "Pm": 0.0}, "lowest_empty_state_shares": {"O": 0.55, "Si": 0.05, "Hf": 0.02, "Sn": 0.35, "Pm": 0.04}, "threshold_shift_V": -0.622, "largest_force_left_eV_per_angstrom": 0.092, "dopants": {"Pm": {"effective_coordination_number": 5.1, "oxygen_bond_angstrom": 2.363, "share_of_its_oxygens_on_Si": 0.57, "share_of_its_oxygens_on_Hf": 0.5}, "Sn": {"effective_coordination_number": 4.97, "oxygen_bond_angstrom": 2.039, "share_of_its_oxygens_on_Si": 0.5, "share_of_its_oxygens_on_Hf": 0.4}}, "Si_O_Si_bridges": 38, "oxygens_on_one_Si": 20, "O_O_bonds": 0}, "structure_from_the_learned_potentials": {"cell_angstrom": [10.5, 10.5, 29.0], "elements": "O O O O O Si Si O Si Si Si O Si Si O O O Si O Si Si O O Si Si Si O O O O O Si O O O O O O O O Si O O O Si O O O O O O O O Si O O O Si Si O Si Si Si O Si O Si O O O O O Hf O O O Hf O Hf O O O O O O O Hf O O O Hf Hf O O O O Hf O O O O O O Hf Hf O Hf O Hf O O Hf O O Hf Hf O O Hf O Hf O Hf O Hf O Hf O O Hf O Hf O O Hf O O O O O O O Hf Hf O O O Sn Pm O Pm O Pm Pm O O O O O Sn O O Pm O Pm", "tags": "101011000000111100101101001100010011001110100001010111001011010010110110211222221212112212212221212111111112222111222112211211122212121221211211111111111111111111111", "positions_angstrom": [[9.814, 7.619, 10.52], [6.463, 9.793, 5.059], [1.922, 2.971, 12.213], [7.145, 3.904, 5.44], [7.228, 3.636, 11.566], [9.338, 0.804, 8.806], [5.062, 9.721, 5.897], [4.737, 3.018, 5.983], [2.286, 0.317, 5.976], [1.471, 7.931, 7.246], [6.609, 5.971, 8.332], [3.157, 4.156, 7.713], [2.532, 4.462, 12.022], [8.951, 7.411, 11.866], [1.265, 8.142, 8.857], [1.736, 5.732, 12.689], [5.326, 6.929, 7.957], [5.747, 4.28, 6.174], [2.363, 6.727, 16.19], [3.699, 2.698, 7.173], [0.381, 8.771, 10.053], [9.584, 9.482, 15.745], [3.79, 0.089, 5.34], [4.6, 5.055, 14.323], [8.681, 3.822, 6.008], [6.807, 9.943, 8.326], [9.985, 10.068, 9.628], [7.64, 0.674, 15.355], [4.597, 8.189, 5.787], [6.177, 4.528, 7.725], [0.676, 4.201, 8.352], [3.71, 1.81, 9.804], [8.748, 3.639, 7.627], [8.982, 10.395, 5.12], [6.096, 4.366, 14.446], [6.868, 5.819, 9.927], [1.889, 9.407, 6.688], [8.011, 6.479, 7.611], [9.812, 2.167, 9.542], [7.712, 0.743, 8.769], [2.158, 4.069, 9.019], [4.516, 2.015, 8.392], [1.59, 10.414, 18.671], [9.978, 0.842, 7.336], [9.97, 1.032, 5.72], [5.452, 10.163, 7.436], [8.366, 7.775, 5.297], [2.248, 2.532, 9.522], [2.732, 6.909, 6.993], [9.76, 7.795, 13.21], [0.962, 0.732, 5.112], [10.413, 0.914, 12.656], [3.077, 0.431, 10.41], [8.649, 0.044, 16.502], [9.45, 2.54, 5.361], [2.49, 1.681, 6.85], [4.978, 8.606, 11.85], [7.912, 9.303, 5.638], [6.337, 9.293, 11.365], [6.423, 9.247, 9.727], [9.066, 6.73, 6.352], [7.852, 4.9, 10.873], [4.341, 6.862, 6.648], [4.889, 5.607, 5.743], [2.891, 0.186, 14.769], [9.337, 5.275, 5.67], [9.743, 3.654, 8.883], [6.711, 0.192, 12.121], [0.046, 7.358, 6.682], [2.564, 4.899, 10.381], [9.201, 4.628, 10.024], [7.828, 9.237, 7.272], [9.537, 9.407, 22.401], [9.456, 2.497, 20.275], [3.279, 8.335, 17.988], [0.15, 0.658, 22.122], [6.868, 7.657, 23.492], [5.717, 2.407, 23.931], [4.278, 2.405, 22.412], [2.909, 9.399, 23.874], [9.478, 10.137, 19.922], [0.465, 5.908, 23.937], [9.612, 1.136, 17.24], [5.718, 5.911, 23.931], [6.876, 2.112, 19.549], [1.329, 5.409, 18.765], [6.869, 4.158, 23.497], [2.908, 5.902, 23.885], [6.219, 2.594, 16.778], [0.15, 4.156, 22.125], [9.534, 2.408, 22.404], [0.272, 2.394, 15.772], [2.872, 0.656, 21.926], [5.397, 4.155, 22.116], [2.908, 2.398, 23.89], [7.669, 8.411, 11.865], [9.536, 5.908, 22.4], [5.273, 6.724, 17.541], [0.465, 2.405, 23.941], [4.345, 0.849, 15.131], [7.537, 9.99, 17.562], [0.157, 5.815, 16.36], [6.456, 8.111, 19.243], [2.1, 4.747, 16.667], [2.495, 4.138, 19.851], [4.253, 9.488, 20.277], [7.441, 4.162, 16.083], [5.399, 7.654, 22.106], [4.28, 5.904, 22.411], [2.875, 7.643, 21.926], [8.156, 2.411, 23.869], [9.853, 5.718, 18.241], [3.89, 5.824, 20.239], [9.252, 5.534, 20.157], [1.617, 7.653, 23.511], [1.615, 4.152, 23.517], [8.125, 4.157, 21.912], [7.607, 6.116, 16.225], [5.752, 0.53, 16.474], [8.125, 0.662, 21.912], [6.866, 0.658, 23.495], [8.631, 4.142, 17.882], [4.503, 7.536, 19.361], [8.156, 9.408, 23.862], [3.164, 0.645, 19.677], [1.669, 2.206, 19.896], [10.485, 1.163, 19.188], [2.872, 4.145, 21.933], [0.466, 9.405, 23.938], [4.282, 9.404, 22.403], [8.459, 5.879, 12.074], [1.617, 0.653, 23.513], [1.264, 3.869, 14.95], [0.153, 7.658, 22.117], [7.971, 3.885, 19.852], [5.717, 9.407, 23.925], [8.157, 5.911, 23.864], [6.272, 4.609, 19.089], [8.127, 7.655, 21.91], [5.743, 8.941, 16.184], [4.137, 2.472, 20.257], [5.395, 0.657, 22.11], [7.141, 7.733, 17.389], [5.296, 3.01, 18.603], [4.531, 6.71, 14.332], [2.891, 9.074, 15.15], [4.034, 4.528, 12.824], [1.65, 0.971, 11.748], [7.105, 10.324, 19.972], [1.265, 9.223, 11.334], [1.026, 8.525, 17.113], [4.577, 2.502, 10.939], [5.794, 2.416, 12.693], [10.292, 5.49, 14.131], [3.769, 4.491, 15.558], [3.459, 3.909, 18.125], [1.597, 0.863, 15.449], [9.17, 7.571, 17.967], [2.824, 0.111, 13.15], [4.128, 7.653, 16.153], [9.028, 3.454, 15.122], [4.666, 0.842, 18.162], [8.862, 10.092, 13.39], [0.884, 3.111, 17.406], [3.011, 8.076, 12.632]]}, "structure_after_r2SCAN": {"cell_angstrom": [10.5, 10.5, 29.0], "elements": "O O O O O Si Si O Si Si Si O Si Si O O O Si O Si Si O O Si Si Si O O O O O Si O O O O O O O O Si O O O Si O O O O O O O O Si O O O Si Si O Si Si Si O Si O Si O O O O O Hf O O O Hf O Hf O O O O O O O Hf O O O Hf Hf O O O O Hf O O O O O O Hf Hf O Hf O Hf O O Hf O O Hf Hf O O Hf O Hf O Hf O Hf O Hf O O Hf O Hf O O Hf O O O O O O O Hf Hf O O O Sn Pm O Pm O Pm Pm O O O O O Sn O O Pm O Pm", "tags": "101011000000111100101101001100010011001110100001010111001011010010110110211222221212112212212221212111111112222111222112211211122212121221211211111111111111111111111", "positions_angstrom": [[9.658, 7.618, 10.427], [6.463, 9.793, 5.059], [1.762, 3.147, 12.066], [7.145, 3.904, 5.44], [7.203, 3.585, 11.444], [9.323, 0.804, 8.799], [5.062, 9.721, 5.897], [4.737, 3.018, 5.983], [2.286, 0.317, 5.976], [1.471, 7.931, 7.246], [6.609, 5.971, 8.332], [3.157, 4.156, 7.713], [2.48, 4.598, 11.913], [8.84, 7.421, 11.802], [1.217, 8.122, 8.842], [1.733, 5.909, 12.552], [5.326, 6.929, 7.957], [5.747, 4.28, 6.174], [2.329, 6.874, 15.816], [3.699, 2.698, 7.173], [0.305, 8.725, 10.032], [9.638, 9.637, 15.448], [3.79, 0.089, 5.34], [4.604, 5.153, 14.062], [8.681, 3.822, 6.008], [6.807, 9.943, 8.326], [9.945, 10.059, 9.615], [7.647, 0.73, 14.936], [4.597, 8.189, 5.787], [6.177, 4.528, 7.725], [0.676, 4.201, 8.352], [3.644, 1.709, 9.744], [8.748, 3.639, 7.627], [8.982, 10.395, 5.12], [6.086, 4.44, 14.165], [6.865, 5.828, 9.92], [1.889, 9.407, 6.688], [8.011, 6.479, 7.611], [9.829, 2.161, 9.536], [7.698, 0.764, 8.745], [2.159, 4.113, 8.996], [4.516, 2.015, 8.392], [1.503, 10.495, 18.272], [9.978, 0.842, 7.336], [9.97, 1.032, 5.72], [5.452, 10.163, 7.436], [8.366, 7.775, 5.297], [2.262, 2.591, 9.521], [2.732, 6.909, 6.993], [9.683, 7.833, 13.113], [0.962, 0.732, 5.112], [10.36, 1.041, 12.533], [2.792, 0.374, 10.152], [8.642, 0.191, 16.142], [9.45, 2.54, 5.361], [2.49, 1.681, 6.85], [4.88, 8.787, 11.783], [7.912, 9.303, 5.638], [6.287, 9.362, 11.346], [6.426, 9.255, 9.716], [9.066, 6.73, 6.352], [7.84, 4.881, 10.843], [4.341, 6.862, 6.648], [4.889, 5.607, 5.743], [2.905, 0.343, 14.463], [9.337, 5.275, 5.67], [9.749, 3.654, 8.88], [6.765, 0.256, 12.06], [0.046, 7.358, 6.682], [2.575, 5.008, 10.283], [9.208, 4.632, 10.017], [7.828, 9.237, 7.272], [9.458, 9.482, 22.002], [9.388, 2.604, 19.878], [3.214, 8.393, 17.677], [0.07, 0.732, 21.723], [6.789, 7.732, 23.093], [5.638, 2.482, 23.532], [4.198, 2.48, 22.013], [2.83, 9.474, 23.475], [9.385, 10.332, 19.43], [0.385, 5.983, 23.538], [9.528, 1.362, 16.822], [5.638, 5.986, 23.532], [6.78, 2.203, 19.184], [1.252, 5.529, 18.429], [6.79, 4.233, 23.098], [2.828, 5.977, 23.486], [6.232, 2.644, 16.4], [0.071, 4.23, 21.726], [9.455, 2.482, 22.005], [0.268, 2.533, 15.384], [2.792, 0.731, 21.528], [5.318, 4.23, 21.717], [2.829, 2.473, 23.491], [7.564, 8.416, 11.869], [9.456, 5.982, 22.001], [5.271, 6.873, 17.231], [0.386, 2.48, 23.542], [4.4, 0.99, 14.698], [7.519, 10.146, 17.198], [0.13, 6.011, 16.043], [6.433, 8.305, 18.907], [2.066, 4.894, 16.338], [2.428, 4.244, 19.48], [4.185, 9.592, 19.892], [7.448, 4.278, 15.799], [5.319, 7.728, 21.707], [4.201, 5.978, 22.012], [2.795, 7.718, 21.527], [8.077, 2.486, 23.47], [9.786, 5.855, 17.896], [3.852, 5.904, 19.853], [9.151, 5.649, 19.788], [1.538, 7.728, 23.112], [1.536, 4.227, 23.118], [8.046, 4.232, 21.514], [7.614, 6.226, 15.987], [5.738, 0.623, 16.113], [8.045, 0.736, 21.513], [6.786, 0.733, 23.096], [8.653, 4.208, 17.54], [4.48, 7.657, 19.04], [8.077, 9.483, 23.463], [3.087, 0.727, 19.28], [1.616, 2.3, 19.51], [10.449, 1.338, 18.732], [2.793, 4.22, 21.534], [0.387, 9.48, 23.54], [4.202, 9.479, 22.004], [8.411, 5.87, 12.052], [1.538, 0.728, 23.114], [1.272, 4.036, 14.642], [0.074, 7.733, 21.718], [7.898, 3.969, 19.46], [5.638, 9.482, 23.526], [8.078, 5.986, 23.465], [6.243, 4.68, 18.562], [8.048, 7.73, 21.511], [5.726, 9.044, 15.838], [4.079, 2.543, 19.857], [5.316, 0.732, 21.711], [7.126, 7.888, 17.082], [5.217, 3.083, 18.186], [4.529, 6.802, 14.039], [2.89, 9.236, 14.871], [4.002, 4.555, 12.621], [1.542, 1.158, 11.564], [7.116, 10.489, 19.568], [1.156, 9.117, 11.328], [0.983, 8.581, 16.806], [4.474, 2.169, 11.004], [5.822, 2.396, 12.614], [10.274, 5.601, 13.888], [3.787, 4.632, 15.324], [3.39, 4.008, 17.775], [1.682, 1.084, 15.178], [9.197, 7.749, 17.638], [2.731, 0.214, 12.866], [4.106, 7.765, 15.849], [9.035, 3.671, 14.772], [4.582, 0.922, 17.738], [8.855, 10.109, 13.166], [0.837, 3.225, 17.052], [2.925, 8.223, 12.531]]}, "notes_on_the_results": {"known_limit": "Where our DFT code holds a lanthanide's 4f shell in the core, it uses pslibrary's PAW files with an added f projector. That projector was set by agreement with VASP, so a repeat in VASP isn't wholly independent. "}, "run_times": ["melt and quench of 2 cells with the learned potential PET-MAD, 64 runs (165 atoms): 2,199 to 6,314 s each on 4 vCPUs (AMD EPYC, Intel Xeon).", "r²SCAN relaxation in our DFT code, 126 runs (165 atoms): 157 to 1,215 s each on 16 vCPUs (AMD EPYC, Intel Xeon).", "HSE06 single point in our DFT code, 4 runs (165 atoms): 413 to 1,012 s each on 16 vCPUs (AMD EPYC, Intel Xeon)."]}